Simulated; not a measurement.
{"formula": "C4H14Cl4N2Sn", "space_group": "P2_1/c", "property": "relaxed structure and formation energy", "method": {"name": "r²SCAN+rVV10", "program": "dft", "known_error": "On molecular and organic crystals with hydrogen in our tests, none with a Hubbard U, it put 14 formation energies 0.1 eV per atom below their measured enthalpies, and made volumes 5% too small, on average. Its competing phases and elements may have used any of our builds. Put on one zero, their energies agreed within 0.13 meV per atom in nine of ten, but about one magnetic run in fifty ended in another state."}, "notes": ["The values with spin–orbit coupling rest on a further run, with no atom moved. All the others leave it out.", "The hull is built from a list of measured and predicted phases of these elements, in the same method. Most of those were relaxed by a learned potential and then loosely by DFT, which in a few left the potential's cell as it was.", "The formation energy leaves out zero-point energy, which matters with so much hydrogen, and in our tests those of compounds rich in N–H bonds lay 0.06 to 0.19 eV per atom below their measured enthalpies.", "The cohesive energy is relative to free atoms, and not to free molecules.", "An organic compound can lie far above the hull and still keep, since its bonds change only over high barriers.", "The groups are judged by their atoms' distances, and leave out bonds to metals.", "A label such as H1 counts that element's sites, in the structure's order.", "Our list of phases has no other structure of this formula, so none was compared.", "In a crystal of molecules, the gap in r²SCAN+rVV10 was typically 35 to 45% narrower than by G₀W₀ in our tests."], "structure": {"cell": {"a": 6.266, "b": 7.982, "c": 11.914, "beta": 110.12}, "sites": [["N", "4e", 0.2966, 0.1728, 0.071], ["H", "4e", 0.1518, 0.0993, 0.598], ["H", "4e", 0.1522, 0.1305, 0.4498], ["H", "4e", 0.3451, 0.1941, 0.2539], ["H", "4e", 0.3928, 0.1354, 0.0212], ["H", "4e", 0.4098, 0.0802, 0.5676], ["H", "4e", 0.4028, 0.7161, 0.283], ["H", "4e", 0.4736, 0.015, 0.2146], ["Sn", "2a", 0, 0, 0], ["C", "4e", 0.2485, 0.1472, 0.5445], ["C", "4e", 0.4376, 0.1478, 0.1979], ["Cl", "4e", 0.0111, 0.0695, 0.8034], ["Cl", "4e", 0.2773, 0.7223, 0.5175]], "relaxed_in": "r²SCAN+rVV10", "before_relaxation": {"source": "a measured one from the Crystallography Open Database", "space_group": "P2_1/c", "cell": {"a": 6.319, "b": 8.153, "c": 12.066, "beta": 110.18}, "sites": [["N", "4e", 0.2886, 0.1724, 0.0685], ["H", "4e", 0.1412, 0.112, 0.5819], ["H", "4e", 0.1589, 0.1391, 0.4568], ["H", "4e", 0.346, 0.1916, 0.2417], ["H", "4e", 0.37, 0.154, 0.022], ["H", "4e", 0.3733, 0.0892, 0.5636], ["H", "4e", 0.4365, 0.7176, 0.2907], ["H", "4e", 0.467, 0.0405, 0.2096], ["Sn", "2a", 0, 0, 0], ["C", "4e", 0.2358, 0.1513, 0.5402], ["C", "4e", 0.4283, 0.1539, 0.193], ["Cl", "4e", 0.0098, 0.0624, 0.8071], ["Cl", "4e", 0.2798, 0.7125, 0.5208]]}}, "values": {"formation_energy_eV_per_atom": -0.461, "energy_above_hull_meV_per_atom": 101, "cohesive_energy_eV_per_atom": 3.74, "band_gap_eV": 4.13, "gap_is_direct": false, "least_direct_gap_eV": 4.16, "density_g_per_cm3": 2.08, "volume_Å3_per_atom": 11.19, "magnetic_order": "none", "formation_energy_with_spin_orbit_eV_per_atom": -0.461, "band_gap_with_spin_orbit_eV": 4.13, "least_direct_gap_with_spin_orbit_eV": 4.16, "covalent_groups_of_non_metals_per_formula_unit": {"C2H7N": 2}, "dimensions_of_bonding": 0, "is_polar": false, "nearest_neighbours_Å": {"N–H": 1.02, "H–C": 1.09, "N–Sn": 2.23, "H–Cl": 2.37, "Sn–Cl": 2.43}, "neighbours": {"N": "1 H at 1.02 Å, 2 C at 1.48 Å (C–N–C 111°) and 1 Sn at 2.23 Å", "H1, H2, H3, H5, H6 and H7": "1 C at 1.09 Å", "H4": "1 N at 1.02 Å, facing 1 Cl at 2.37 Å (N–H···Cl 139°)", "Sn": "2 N at 2.23 Å and 4 Cl (2 at 2.43 and 2 at 2.44 Å) [SnN₂Cl₄ octahedron, angles 86 to 94°]", "C1 and C2": "3 H at 1.09 Å and 1 N at 1.48 Å", "Cl1": "1 Sn at 2.43 Å", "Cl2": "1 H at 2.37 Å (bonded to another atom) and 1 Sn at 2.44 Å"}, "lowest_mixture_of_other_formulas": [{"formula": "NH4Cl", "space_group": "P-43m", "share_of_atoms": 0.48, "formation_energy_eV_per_atom": -0.706, "structure_is_from": "the Materials Project"}, {"formula": "CH4", "space_group": "I-43m", "share_of_atoms": 0.3, "formation_energy_eV_per_atom": -0.258, "structure_is_from": "the Materials Project"}, {"formula": "SnCl2", "space_group": "Pnma", "share_of_atoms": 0.12, "formation_energy_eV_per_atom": -1.218, "structure_is_from": "the Materials Project"}, {"formula": "C", "share_of_atoms": 0.1}], "energy_above_that_mixture_meV_per_atom": 101}, "measured": ["Measured at 202 K: a = 6.319 Å, b = 8.153 Å, c = 12.066 Å and β = 110.18° (Zhang et al., Acta Crystallographica E, 2005; COD 2206626). The relaxed volume is 4.1% smaller. In the measured cell, the relaxed fractional coordinates put every atom but H within 0.09 Å of its measured place, and every H within 0.24 Å. A measured place of H is often rough, above all where it was found with X-rays, which hardly see H and put it too near the atom that it is bonded to.", "Measured: volume 11.67 Å³/atom (202 K, diffraction)."], "notes_on_the_results": {"notes": ["DFT reaches this structure both by itself and after a learned potential has taken the relaxation's first steps. No distortion of lower symmetry was looked for, except any that an order of spins or orbitals brings, so the crystal may be unstable against one.", "The strongest bonds, judged by their lengths, form separate SnC₄N₂H₁₄Cl₄ groups, and the shortest contact between those is H–Cl at 2.37 Å. Between atoms other than H it is N–Cl at 3.21 Å.", "The formation energy is relative to N₂ molecules, H₂ molecules, grey Sn, graphite and Cl₂ molecules.", "The relaxed crystal is itself among the listed phases, and the Materials Project or the COD lists a sample in its space group.", "No moments survive from a start with parallel spins.", "The band gap is indirect, from the zone-boundary point k = (0.5, 0, 0) to a point near k = (0, 0.42, 0.06). The least direct gap lies at a point near k = (0.01, 0.37, 0.05). Here k is in the reciprocal axes of the conventional cell."]}, "run_times": {"relaxation_and_ground_state": ["The learned potential PET-MAD, first guess at the structure, which DFT may not use (50 atoms): 26 s on 4 vCPUs (AMD EPYC).", "r²SCAN+rVV10 single point, 3 runs (50 atoms): from 7 s (12 k-points) to 12 s (16 k-points, spin-polarised) on 16 vCPUs (AMD EPYC), summing to 30 s.", "r²SCAN+rVV10 relaxation, 5 runs (50 atoms): from 11 s (12 k-points, 6 steps) to 25 s (16 k-points, 11 steps) on 16 vCPUs, summing to 80 s.", "r²SCAN+rVV10 single point with band energies, 3 runs (50 atoms, 16 k-points): from 14 s (bands at 56 k-points) to 16 s (bands at 36 k-points) on 16 vCPUs (AMD EPYC), summing to 44 s.", "r²SCAN+rVV10+SOC single point with band energies (50 atoms, 12 k-points, bands at 14 k-points): 20 s on 16 vCPUs (AMD EPYC).", "Together these used 48 vCPU-minutes."]}}